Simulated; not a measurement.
{"material": "amorphous Ge₂₅As₁₀Se₆₅", "family": "selector and phase-change alloys", "design": {"base": "Se", "second": "As", "second_percent": 10, "third": "Ge", "third_percent": 25, "fourth": null, "fourth_percent": 0}, "nominal_atomic_percent": {"As": 10.0, "Ge": 25.0, "Se": 65.0}, "method": "One cell of this glass, which learned potentials quenched from the melt and DFT then relaxed. One cell's values scatter about the glass's. The melts were cooled under a load, which was chosen to bring six trial glasses near their measured densities. So fast a quench leaves more disorder than a real glass has, and the composition may really crystallise or unmix. VASP then calculated the cells in r²SCAN+rVV10 at one k-point, without spin. A cell counts as relaxed if no force is over 0.15 eV/Å. A learned potential proposes how the ions follow a strain or a field, and directions in which it slides are pinned. That can leave one cell's modulus a fifth too high. The moduli are Voigt's averages, an upper bound. Neighbours are counted within 0.4 Å of the sum of their covalent radii but not across four-membered rings, and their means are over the atoms. The mean bond length averages each kind of bond's median. The formation energy is from the elements' crystals and molecules, whose runs had their own cutoff and k-meshes, with no correction. The electrons' responses are plain r²SCAN's. The spectrum is of independent electrons on a finer mesh, with the empty bands raised by HSE06's shift. Tauc's line is fitted where α is 100,000 to 400,000 per cm. The index is at 1550 nm, from that spectrum alone. The index leaves out the defects' absorption, below the Tauc gap or under 0.25 eV in r²SCAN. A nearly gapless cell's index can be a fifth from the others'.", "check_against_measurements": {"summary": "Against measurements on chalcogenide films and glasses, this method's mean error, and its root-mean-square error in a change, were: density 3% low and 4% (32 cases, and 1 with no value); Young's modulus 14% low and 20% (32 cases); index 7% high and 11% (18 cases); dielectric constant κ 4% high and 24% (8 cases, and 2 with no value); Tauc gap 22% low and 29% (27 cases). Over amorphous materials of all sorts, they were 1% high and 2% for 50 bond lengths, and 1% high and 13% for 53 coordination numbers. Between like materials the Tauc gap did no better than predicting no change. There were too few cases to judge dielectric constant κ. No formation energy or thermal conductivity was compared.", "properties": {"density": {"bar": "met", "least_change_taken_as_resolved": "10%"}, "Young's modulus": {"bar": "missed, with an error in a change of 20%, against a bar of 13% and 44% for predicting no change", "least_change_taken_as_resolved": "22%"}, "refractive index": {"bar": "missed, with an error in a change of 11%, against a bar of 3.5% and 22% for predicting no change", "least_change_taken_as_resolved": "13%"}, "mean bond length": {"bar": "missed, with an error in a change of 2.7% among films, against a bar of 2% and 22% for predicting no change", "least_change_taken_as_resolved": "4%"}, "mean coordination number": {"bar": "missed, with an error in a change of 13% (15% among films), against a bar of 10% and 69% for predicting no change", "least_change_taken_as_resolved": "17%"}}, "failed": {"Tauc gap, between like materials": "an error in a change of 29%, against a bar of 9% and 24% for predicting no change"}}, "atoms_in_the_cell": {"As": 10, "Ge": 25, "Se": 65}, "density_g_per_cm3": 4.179, "youngs_modulus_gpa": 16.422, "mean_coordination": 2.58, "mean_bond_length_angstrom": 2.392, "formation_energy_ev_per_atom": -0.171, "bulk_modulus_gpa": 12.587, "shear_modulus_gpa": 6.402, "failures": [], "structure_from_the_learned_potential": {"cubic_cell_side_angstrom": 14.494, "positions_angstrom": {"As": [[13.687, 13.794, 0.174], [8.655, 11.443, 5.92], [0.214, 6.326, 4.027], [7.82, 1.783, 13.202], [6.814, 1.776, 2.697], [8.484, 13.093, 8.992], [2.856, 10.615, 12.698], [6.384, 8.459, 6.658], [5.994, 4.451, 8.136], [10.825, 3.628, 13.71]], "Ge": [[13.976, 10.452, 11.896], [13.215, 5.853, 9.347], [12.117, 12.366, 1.477], [1.129, 11.05, 8.697], [0.332, 11.094, 5.845], [11.704, 6.311, 6.0], [8.956, 10.331, 0.797], [8.817, 6.738, 0.06], [1.49, 13.536, 11.28], [6.709, 12.869, 1.958], [4.86, 6.021, 5.009], [5.788, 8.776, 13.661], [5.112, 0.689, 4.13], [14.456, 9.578, 2.792], [1.903, 2.642, 12.515], [7.862, 1.685, 6.272], [6.925, 11.214, 9.156], [11.298, 2.644, 5.987], [6.133, 7.675, 9.961], [2.813, 3.851, 4.177], [4.895, 2.756, 12.766], [7.142, 12.257, 12.4], [13.774, 4.951, 12.099], [11.442, 7.742, 11.981], [12.763, 0.632, 3.637]], "Se": [[10.023, 0.71, 6.63], [12.901, 6.687, 13.482], [12.719, 10.101, 1.278], [2.874, 1.496, 4.45], [6.505, 7.069, 0.635], [9.495, 4.674, 1.007], [13.402, 9.481, 4.896], [2.987, 5.163, 6.177], [9.234, 6.825, 12.213], [4.169, 10.119, 0.222], [4.58, 8.012, 8.224], [13.713, 0.34, 5.816], [11.797, 7.702, 9.641], [10.056, 12.329, 0.19], [13.717, 12.742, 11.294], [4.65, 7.907, 11.795], [13.544, 2.483, 6.751], [2.782, 13.024, 13.18], [13.836, 6.03, 7.095], [0.713, 7.477, 1.976], [7.994, 9.134, 9.645], [3.277, 1.673, 14.157], [6.21, 1.332, 11.42], [7.279, 10.61, 2.441], [7.154, 5.534, 9.945], [11.445, 2.585, 3.618], [7.889, 9.986, 13.081], [2.611, 12.763, 9.328], [6.077, 0.147, 6.265], [12.273, 6.272, 3.704], [7.812, 3.118, 4.368], [0.806, 10.008, 13.804], [9.285, 9.294, 5.054], [10.119, 8.32, 1.262], [6.158, 13.471, 14.183], [11.966, 0.376, 13.341], [13.671, 11.946, 7.717], [3.45, 4.181, 11.555], [4.978, 8.367, 4.689], [14.348, 0.799, 1.861], [12.312, 3.971, 10.487], [9.986, 11.493, 7.894], [6.198, 11.087, 6.848], [1.025, 12.678, 4.21], [1.905, 10.926, 2.886], [4.639, 4.822, 2.976], [6.579, 3.717, 14.05], [8.283, 14.366, 2.879], [10.743, 1.565, 0.476], [2.221, 10.071, 6.85], [5.379, 11.868, 10.856], [9.407, 2.989, 11.882], [0.717, 9.306, 10.215], [6.899, 5.698, 6.228], [4.599, 13.129, 3.001], [10.264, 4.599, 6.815], [0.688, 4.114, 3.167], [11.623, 10.091, 12.256], [7.753, 2.819, 8.346], [10.418, 8.183, 6.876], [0.165, 3.611, 13.788], [1.134, 1.314, 10.713], [9.115, 13.109, 11.321], [0.781, 5.93, 10.537], [11.611, 13.035, 3.671]]}}, "structure_relaxed_by_dft": {"cubic_cell_side_angstrom": 14.516, "positions_angstrom": {"As": [[13.662, 13.813, 0.163], [8.637, 11.235, 5.632], [0.224, 6.293, 3.931], [7.92, 1.624, 13.452], [6.819, 1.517, 2.885], [8.575, 13.021, 8.627], [2.96, 10.711, 12.699], [6.335, 8.478, 6.642], [6.025, 4.453, 8.261], [10.807, 3.75, 13.655]], "Ge": [[14.057, 10.575, 11.948], [13.273, 5.896, 9.251], [12.056, 12.359, 1.415], [1.117, 11.09, 8.711], [0.269, 11.006, 5.852], [11.764, 6.287, 5.911], [8.842, 10.408, 0.663], [8.854, 6.837, 14.441], [1.534, 13.624, 11.254], [6.567, 12.861, 2.275], [4.86, 5.94, 5.036], [5.886, 8.908, 13.621], [5.081, 0.539, 4.398], [14.49, 9.611, 2.716], [1.898, 2.668, 12.662], [7.832, 1.724, 6.471], [6.968, 11.226, 9.023], [11.268, 2.611, 6.039], [6.127, 7.766, 9.973], [2.834, 3.743, 4.135], [4.895, 2.62, 13.11], [7.163, 12.889, 12.276], [13.811, 5.009, 12.026], [11.558, 7.853, 11.901], [12.712, 0.549, 3.68]], "Se": [[9.999, 0.73, 6.823], [13.109, 6.859, 13.361], [12.753, 10.103, 1.175], [2.815, 1.382, 4.3], [6.521, 7.023, 0.407], [9.543, 4.806, 0.965], [13.413, 9.407, 4.8], [2.985, 5.016, 6.162], [9.412, 6.812, 12.118], [4.243, 10.215, 0.21], [4.552, 8.028, 8.236], [13.63, 0.246, 5.877], [12.012, 7.861, 9.567], [10.02, 12.398, 0.126], [13.769, 12.849, 11.296], [4.651, 8.076, 11.788], [13.532, 2.426, 6.748], [2.951, 13.149, 13.084], [13.898, 6.028, 6.989], [0.741, 7.493, 1.91], [8.018, 9.124, 9.551], [3.131, 1.624, 14.383], [6.24, 1.194, 11.72], [7.247, 10.545, 2.413], [7.146, 5.618, 10.04], [11.371, 2.486, 3.665], [7.832, 10.177, 13.005], [2.471, 12.95, 9.178], [5.885, 0.413, 6.666], [12.311, 6.204, 3.608], [7.744, 3.029, 4.5], [0.874, 10.263, 13.88], [9.292, 9.051, 4.846], [10.086, 8.428, 1.149], [5.874, 13.868, 0.359], [11.959, 0.453, 13.352], [13.575, 11.764, 7.742], [3.581, 4.155, 11.856], [4.919, 8.282, 4.675], [14.31, 0.751, 1.9], [12.224, 4.128, 10.459], [10.022, 11.332, 7.552], [6.161, 11.045, 6.697], [0.97, 12.651, 4.276], [1.901, 10.997, 2.878], [4.677, 4.751, 2.99], [6.628, 3.505, 14.386], [8.281, 14.179, 3.295], [10.857, 1.725, 0.485], [2.177, 10.032, 6.876], [5.487, 12.0, 10.651], [9.287, 2.98, 11.975], [0.854, 9.408, 10.339], [6.876, 5.682, 6.302], [4.737, 12.763, 3.831], [10.298, 4.642, 6.785], [0.744, 4.093, 3.051], [11.702, 10.202, 12.186], [7.884, 2.939, 8.501], [10.494, 8.183, 6.748], [0.071, 3.677, 13.782], [1.245, 1.407, 10.759], [9.304, 13.128, 10.841], [0.855, 5.79, 10.403], [11.609, 12.951, 3.652]]}}, "run_times": ["melt and quench on a learned NEP in LAMMPS, and an anneal on PET-MAD-S 1.6, 6 runs (100 atoms): 809 to 1,262 s each on 4 vCPUs (AMD EPYC, Intel Xeon).", "r²SCAN+rVV10 relaxation in VASP, 6 runs (100 atoms): 317 to 2,302 s each on 16 vCPUs (AMD EPYC, Intel Xeon).", "r²SCAN response to a field in VASP, 4 runs (100 atoms): 1,606 to 3,094 s each on 16 vCPUs (AMD EPYC).", "r²SCAN+rVV10 force constants in VASP, 4 runs (100 atoms): 506 to 665 s each on 16 vCPUs (AMD EPYC, Intel Xeon).", "r²SCAN+rVV10 elastic constants in VASP, 6 runs (100 atoms): 760 to 1,190 s each on 16 vCPUs (AMD EPYC, Intel Xeon).", "HSE06 levels in VASP, 4 runs (100 atoms): 191 to 423 s each on 16 vCPUs (AMD EPYC, Intel Xeon).", "r²SCAN optical spectrum in VASP, 4 runs (100 atoms): 344 to 481 s each on 16 vCPUs (AMD EPYC, Intel Xeon)."]}